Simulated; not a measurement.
{"material": "amorphous Nb₀.₆Ge₀.₄O₂.₃ on Si", "family": "amorphous insulators on silicon, germanium and other cubic channels", "design": {"channel": "Si", "host": "Nb", "guest": "Ge", "share": 0.4, "nitrogen": 0}, "what": "band alignment of amorphous Nb₀.₆Ge₀.₄O₂.₃ and Si(001), as the mean of 10 stacks", "method": "A stack is periodic, with two abrupt interfaces on Si(001), and has no native oxide, interlayer or hydrogen. No fixed charge is added. The insulator has just enough extra anions to take the electrons of the faces' cut bonds. The insulator was melted and quenched between the faces by the learned potential PET-MAD, with every mass set to 25 u, under restraints that keep the channel whole, its back bonds free of anions, the anions apart and the film unpolarised. Then r²SCAN relaxed it for up to about eight steps at one k-point, with the channel's inner planes held, and lined up the two sides by the potentials at their atoms. The insulator's edges are medians over 6 cells of the glass alone, which PET-MAD quenched and r²SCAN relaxed. They are from PBE0 with 1/ε∞ of exact exchange, in one snapshot of PET-MAD's zero-point and 300 K vibrations. The channel's edges are HSE06's at r²SCAN's lattice, with the valence edge raised as spin–orbit coupling raises r²SCAN's. The code is our DFT code, but for the channel's lattice and spin–orbit shift and the glass's ε∞, which are VASP's. VASP is version 6.6.1, in our patched build r9 for the channel, and our patched build r10 for the permittivity. Stacks and cells of the glass are tested by their structures, with limits of our own, and those that fail are left out of the means. A stack fails if no chain of bonds leads through its insulator, if it holds a molecule of N₂, or if it partly crystallised. A cell of the glass fails for either of the last two reasons, and also counts as partly crystallised if neighbouring cations' bond-order vectors q₆ overlap by over 0.5 on average. One with a bond between two anions is also run in r²SCAN on 2×2×2 k-points, and fails unless it has a gap of at least 0.5 eV there. Any that fail several tests are counted under only one. The method's own check against measurements was made without these tests. In 4 of the 6 cells of the glass that count, the conduction edge passes over a different number of empty levels in the snapshot than at rest, so its shift with the vibrations is partly a change of level. PET-MAD gives forces in two ways, as the gradient of its energy and by a quicker direct prediction, which needn't agree with it. The glass alone was quenched with the gradient. The stacks, and the glasses in the method's own check against measurements, were quenched with the direct forces. On average, the middles of the stacks' films are 85% as dense as the glass. In 9 of the 10 stacks that count, a cation is bonded to only a few of the film's anions, all on one side, and so may be reduced. In 3 of the 10 stacks that count, the potential bends inside the channel as if that had lost electrons to the film. The optical permittivity is from r²SCAN in VASP.", "check_against_measurements": {"summary": "This method failed its check, against internal photoemission from one group on 12 channels and photoemission from seven groups on silicon. Between channels, a change in the insulator's conduction edge over the channel's valence edge was 0.68 eV off (root mean square), where 0.5 was allowed and predicting no change gives 0.70. A change of insulator was 0.69 eV off for electrons, against 0.64, and 0.87 for holes, against 0.92. Without silica, both were about twice as far off as predicting no change. Against internal photoemission, the conduction edges of insulators other than silica lay 0.5 eV too low on silicon, on average, and 0.5 eV too high on germanium. Barriers for holes were 0.7 eV too high on average, and Al₂O₃'s and HfO₂'s on silicon 0.9 to 2.3 eV too high. Nine of the alloy channels weren't compared, SiGe among them. The channel's gap, which the barrier for electrons subtracts, is unchecked, as are the density, the permittivity and the bonds.", "properties": {}}, "caveats": ["The potential feels no long-range field, and it sets where the ions near the interface end up, and so the interface's dipole. Melting eight pairs again in r²SCAN moved their mean barriers by up to 0.7 eV, and the standard errors leave that out.", "A stack has a gap if r²SCAN gives it over 0.3 eV at its one k-point. The others are averaged in, and the mean is unsound if they are the majority.", "By our own rule, a cell is partly crystallised if its cations' strongest Bragg peak is over half a perfect crystal's. Glassy ones have 0.15 to 0.4 of it, and some lie between.", "The hybrid's gaps of these glasses can miss those of real films by about 2 eV either way. Silica's is 9.9 eV against a measured 8.9 (Afanas'ev and Stesmans, 2000)."], "percent_of_stacks_with_a_gap": 50.0, "channel_gap_ev": 1.117, "values": {"electron_barrier_ev": null, "hole_barrier_ev": null, "insulator_gap_ev": 5.756, "density_g_cm3": 3.719, "optical_permittivity": 3.417}, "standard_errors_of_sampling": {"electron_barrier_ev": null, "hole_barrier_ev": null, "insulator_gap_ev": 0.142, "density_g_cm3": 0.051, "optical_permittivity": 0.023}, "standard_deviation_between_stacks_ev": null, "with_the_glass_edges_from": {"r2scan": {"electron_barrier_ev": null, "hole_barrier_ev": null}, "hse06": {"electron_barrier_ev": null, "hole_barrier_ev": null}, "dielectric_dependent_pbe0_at_rest": {"electron_barrier_ev": null, "hole_barrier_ev": null}}, "tests_of_the_structures": {"stacks": {"calculated": 10, "passed": 10}, "cells_of_the_glass": {"calculated": 6, "passed": 6}}, "definitions": "The barrier for holes is the channel's valence edge less the insulator's, and that for electrons is the insulator's conduction edge less the channel's. By our own rule, the glass's valence edge passes over one filled level for every 20 anions, which in oxides usually puts it 0.2 to 0.7 eV under the highest, and with nitrogen can put it further. Its conduction edge passes over up to as many empty levels that are spread over fewer than ten atoms.", "notes_on_the_results": {"why_null": "Values of electron_barrier_ev, hole_barrier_ev and standard_deviation_between_stacks_ev that aren't known to be sound are left out."}, "run_times": ["r²SCAN and HSE06 on the channel's crystal in our DFT code (8 atoms): 26 s on 16 vCPUs (Intel Xeon).", "melt and quench of the insulator on the channel with PET-MAD, 10 runs (213 atoms): 1,018 to 1,329 s each on 16 vCPUs (AMD EPYC).", "r²SCAN relaxation of the stack in our DFT code, 10 runs (213 atoms): 157 to 333 s each on 16 vCPUs (AMD EPYC, Intel Xeon).", "melt, quench and vibrations of the glass with PET-MAD, on its energy's gradient, 6 runs (99 atoms): 3,413 to 4,189 s each on 4 vCPUs (AMD EPYC).", "r²SCAN relaxation of the glass in our DFT code, 6 runs (99 atoms): 211 to 342 s each on 16 vCPUs (AMD EPYC, Intel Xeon).", "levels of the glass in our DFT code, once with HSE06 and twice with dielectric-dependent PBE0, 6 runs (99 atoms): 246 to 1,143 s each on 16 vCPUs (AMD EPYC, Intel Xeon)."]}